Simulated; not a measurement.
{"fragment": "AlCl2", "formula": "AlCl2", "covered_by": "P*, 5 in the cell, or 5.5 a nm²", "face": "CoAl(110)", "about": "Part of a network of reactions for the thermal atomic layer deposition of CoAl on itself. The slab was cut from the crystal at rev-vdW-DF2's lattice (a = 2.839 Å), and is 6.2 Å thick, with its lowest 50% of atoms held and Al and Co outermost. It's the face that NiAl and RhAl have lowest in rev-vdW-DF2, and its surface energy is 5% above that of CoAl's own lowest, (210), at the middle of the film's range of chemical potentials. In rev-vdW-DF2's tests of this slab with Cl, CO and an adatom, a finer k-mesh than the energies' moved an energy of adsorption by up to 0.02 eV (0.8%), a wider cell (where the site was the same) by 0.006 eV (0.3%), and more held layers by 0.04 eV (1.9%), where the percentages are of those energies' mean size. The clean slab has no moment in rev-vdW-DF2, but r²SCAN+rVV10 has a magnetic state that is 41 meV an atom lower, which isn't used.", "method": "Plane-wave PAW DFT in our DFT code. rev-vdW-DF2 made the structures and vibrations, from starts that learned potentials proposed, and r²SCAN+rVV10, optB88-vdW and RPBE are single points on those structures. optB88-vdW is close kin to rev-vdW-DF2, so their agreement shows little. RPBE has no dispersion, so it binds large fragments too weakly, to the slab and to each other. A star marks what is adsorbed. Energies are electronic, with no zero-point energy unless they say so. PET-MAD ran with D3 dispersion. The slab is Al32Co32, with its lowest 32 atoms held, in a cell of 0.91 nm² by 25 Å, with a dipole correction. Its k-mesh is 2×2 shifted for structures and 3×3 shifted for energies, which are extrapolated from a Gaussian smearing of 0.2 eV. Each energy had a search for lower electronic states. rev-vdW-DF2's also tested for a magnet, and the other methods have spin only where it found one. In a bond or a structure the slab's atoms are marked (s) and the layer's (l), and z is from the slab's highest atom under the layer alone. Atoms count as bonded within 1.22 times the sum of their covalent radii plus 0.1 Å, and hollows of different stacking aren't told apart. Wavenumbers are with the slab held still, so by the reduced mass the stretch of a bond to one of its atoms is too low, by up to about half where that atom is much the lighter. The layer is held still too, so the stretch of a heavy atom's bond to one of its light atoms can be several times too low. The layer serves as the surface. Its atoms stay near their places in the lowest arrangement found in which all touch the slab, and none of the slab's moves by over about 1.8 Å. Each energy is taken against that layer alone. Whatever the equation names is added to the whole layer. Whether such a layer would form, or last at a process's temperature, isn't tested here.", "the_layer_alone_in_rev-vdW-DF2": {"copies_by_their_bonds": {"P to 2 Al and 2 Co": 5}}, "known_errors": ["Against 9 binding energies of H, O and small molecules on Ru, Rh and Ir, derived from measurements, the mean absolute error was 0.33 eV (29% of the mean size) in rev-vdW-DF2, 0.49 (43%) in r²SCAN+rVV10, 0.33 (29%) in optB88-vdW and 0.29 (25%) in RPBE. In rev-vdW-DF2, all of them were too strong. RPBE's error is mostly that of NH₃ and two alkanes, which it binds too weakly or not at all. In rev-vdW-DF2, 7 differences between them of over 0.2 eV (0.61 on average) were 25% off, and 100% had the right sign. So rev-vdW-DF2 missed our pass mark (0.2 eV and 25%, with differences under 50% off and 85% right in sign). Trends between faces are barely tested. No measured case had a halogen, a precursor or a large ligand, or was on Mo or a compound.", "In all 26 whole reactions that were checked against tabulated enthalpies (of metal halides, carbonyls and RuO₄), all four methods put the way from the gaseous precursor to the film too far uphill, by a mean 1.6 to 1.9 eV a molecule (47% to 57% of the mean size). Their spread doesn't show this error, and how it's shared among the steps is unknown.", "That check is of clean faces. Among spectators only two values were checked, water's binding among O on Ru and CO's barrier to burning among O on Rh (with 0.44 of a layer, against the measured 0.5), and the mean absolute error was 0.18 eV (20% of the mean size) in rev-vdW-DF2, 0.33 (37%) in r²SCAN+rVV10, 0.18 (21%) in optB88-vdW and 0.27 (30%) in RPBE. These are too few for a pass.", "A lower arrangement may exist. A fragment that is no step's reactant has seldom had such a start.", "Of 161 random states and tops on covered faces, a search twice as long from another seed found one lower by over 0.1 eV for 29 (18%), by 1.12 eV at most, and only a higher one for 25. It found one for 1 of the 2 that had none.", "In 14 random cases with no spin in the narrower cells, VASP's r²SCAN+rVV10 gave the saddles' heights over their two ends within 0.008 eV of this program's on average (1.0% of their mean size), and 0.04 eV at worst."], "search": "The learned potential PET-MAD relaxed 112 starts, and then 64 changes to the lowest. Another learned potential relaxed the lowest again, with more starts. DFT relaxed 5 of the proposed structures.", "reaction": "Al(solid) + 2 HCl(g) → AlCl2* + H2(g)", "its_energy_eV": {"covered": {"rev-vdW-DF2": -3.86, "r²SCAN+rVV10": -4.11, "optB88-vdW": -4.03, "RPBE": -2.91, "range": "1.20 eV, 32% of their mean size (0.25 eV without RPBE)", "signs": "agree"}, "clean": {"rev-vdW-DF2": -3.81, "r²SCAN+rVV10": -4.11, "optB88-vdW": -4.0, "RPBE": -3.11}}, "rise_from_the_clean_face_eV": {"rev-vdW-DF2": -0.04, "r²SCAN+rVV10": 0.0, "optB88-vdW": -0.04, "RPBE": 0.21, "range": "0.25 eV, of values near zero (0.04 eV without RPBE)", "signs": "differ, but only by RPBE's"}, "in_rev-vdW-DF2": {"bonded": "Al to 2 Al and 2 Co and 2 P", "bonded_on_the_clean_face": "Al to 2 Al and 1 Co; Cl to 1 Co", "bonds_to_the_slab_Å": {"Al1–Co(s)": [2.47, 2.47], "Al1–Al(s)": [2.83, 2.88], "Al1–P(l)": [2.89, 2.89]}, "own_bonds_Å": {"Al1–Cl2": 2.14, "Al1–Cl3": 2.17}, "bader_charge_e": 0.48, "bader_charges_e": {"Al1": 2.05, "Cl2": -0.77, "Cl3": -0.8}, "work_function_eV": {"the_layer_alone": 5.44, "with_it": 5.8}, "moment_of_the_cell_μB": {"the_layer_alone": 2.78, "with_it": 0.0}, "wavenumbers_cm-1": "62 74 98 111 117 126 208 427 499", "structure_Å": "Al1 0.00 0.00 1.94; Cl2 1.31 -0.92 3.36; Cl3 -1.59 1.12 2.89; Al(s) -1.70 1.20 0.02; Al(s) 1.65 -1.17 -0.10; Co(s) 0.82 1.12 -0.10; Co(s) -0.79 -1.15 -0.10; P(l) 1.65 2.34 1.58; P(l) -1.66 -2.34 1.58"}, "doubts": ["Some of these results are doubtful; see the notes after them."], "notes_on_the_results": {"doubts": ["AlCl2* has a moment, but r²SCAN+rVV10 would make the whole slab a magnet. So that method ran without spin, and its energy includes rev-vdW-DF2's change with spin, of -0.01 eV.", "AlCl2* had the program's warning on its electronic state: uncompensated moments.", "The layer alone has a moment, but r²SCAN+rVV10 would make the whole slab a magnet. So that method ran without spin, and its energy includes rev-vdW-DF2's change with spin, of -0.05 eV.", "The layer alone has a moment in RPBE that differs from rev-vdW-DF2's by over 2 μB, so that energy may include the slab's own magnetism."]}, "run_times": ["a search for a fragment's layers with the learned potential PET-MAD (84 atoms): 2,262 s on 16 vCPUs (AMD EPYC).", "anneals by molecular dynamics, and relaxations with a learned potential, and not DFT (69 atoms): 92 s on one shared H100.", "relaxations with a learned potential, and not DFT, 2 runs (69 to 72 atoms): 1 to 14 s each on one shared H100.", "rev-vdW-DF2 relaxation of a slab in our DFT code, 10 runs (69 to 72 atoms): 34 to 81 s each on 16 vCPUs (AMD EPYC, Intel Xeon).", "rev-vdW-DF2 single point on a slab in our DFT code, with a search for lower electronic states, 6 runs (69 to 72 atoms): 22 to 942 s each on 16 vCPUs (AMD EPYC, Intel Xeon).", "a search for a fragment's poses with the learned potential PET-MAD (72 atoms): 509 s on 16 vCPUs (Intel Xeon).", "r²SCAN+rVV10 single point on a slab in our DFT code, with a search for lower electronic states, 2 runs (69 to 72 atoms): 165 to 219 s each on 16 vCPUs (AMD EPYC, Intel Xeon).", "optB88-vdW single point on a slab in our DFT code, with a search for lower electronic states, 2 runs (69 to 72 atoms): 455 to 847 s each on 16 vCPUs (AMD EPYC).", "RPBE single point on a slab in our DFT code, with a search for lower electronic states, 2 runs (69 to 72 atoms): 741 to 1,370 s each on 16 vCPUs (AMD EPYC, Intel Xeon).", "rev-vdW-DF2 force constants of an adsorbate by finite differences in our DFT code (72 atoms): 183 s on 16 vCPUs (AMD EPYC)."]}